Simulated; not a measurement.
{"formula": "Rb2BiNpSe4", "space_group": "P2/m", "property": "Mössbauer parameters", "of": {"nucleus": "237Np"}, "method": {"name": "r²SCAN+rVV10", "program": "dft", "known_error": "In our tests its isomer shifts missed 6 measured ones by 6 mm/s on average, of a range of 92."}, "notes": ["The parameters are for atoms at rest. They are calculated with harder PAW data than usual. Velocities are for the γ ray of 59.54 keV. The coupling is eQVzz, for the ground level's tabulated quadrupole moment Q of +3886 mb (Stone, IAEA, INDC(NDS)-0833, 2021).", "The isomer shift is against NpAl₂, from the density at the nucleus by a straight line that is fitted to the measured shifts of 6 sites. So few sites, of which only one is in a metal, make the known error itself unsure. The one of Np(VI) was missed by 16 mm/s when it was left out of the fit. We haven't compared this nucleus's calculated couplings with measured ones.", "Spin–orbit coupling is left out, which can move the gradients at and beside Bi and Np. In our tests it moved some heavy elements' by next to nothing, and Bi's in Bi₂Se₃ by over half.", "The gradients are those of the magnetic state, whose order, uneven filling of the orbitals or slight distortion can give a site a gradient or an asymmetry that the structure's symmetry forbids.", "The remaining notes are on the crystal's structure and ground state.", "A partly filled 5f shell has several states in r²SCAN, and a calculation can end in one that is up to 0.1 eV per atom above the lowest, with another gap and another ranking of the magnetic orders.", "The ground state's moments on neptunium are the spins alone, without the orbital moments that spin–orbit coupling brings. The real moments on neptunium, and their order, may be quite different, or they may vanish.", "r²SCAN puts the filled 5f levels of neptunium too high and the empty ones too low, so the real gap may be much wider than r²SCAN's.", "The ground state's band edges weren't searched for again with spin–orbit coupling, so its gap with that may be too wide. The ground state's two gaps alone don't show whether spin–orbit coupling has inverted the bands.", "With spin–orbit coupling a gap in r²SCAN+rVV10 is usually too narrow, unless the bands are inverted, so it needn't be nearer the real one than the gap without.", "r²SCAN+rVV10 can choose the wrong magnetic order, or give one to a crystal that really has none."], "structure": {"cell": {"a": 7.485, "b": 4.313, "c": 8.287, "beta": 107.48}, "sites": [["Rb", "1a", 0, 0, 0], ["Rb", "1e", 0.5, 0.5, 0], ["Bi", "1f", 0, 0.5, 0.5], ["Np", "1g", 0.5, 0, 0.5], ["Se", "2m", 0.2355, 0, 0.7049], ["Se", "2n", 0.2668, 0.5, 0.2977]], "relaxed_in": "r²SCAN+rVV10", "starting_structure": "a calculated one from the Alexandria database"}, "values": {"sites": {"Np": {"isomer_shift_mm_per_s": 24, "quadrupole_coupling_mm_per_s": null}}}, "ground_state": {"method": "r²SCAN+rVV10", "program": "dft", "energy_above_hull_meV_per_atom": 0, "magnetic_order": "antiferromagnetic"}, "notes_on_the_results": {"notes": ["At Np the calculation gives a quadrupole coupling eQVzz of +19.63 mm/s, from Vzz = +10.0 at 59° to its shortest bond (to Se) and η = 0.41, with Vzz in 10²¹ V/m².", "No quadrupole coupling is given as a value, since the f shell may be partly filled, and this calculation can't be relied on for which of its orbitals are filled.", "No hyperfine field is given, since at Np it usually comes mostly from the 5f electrons' orbital moment, which needs spin–orbit coupling."]}, "run_times": {"this_property": ["r²SCAN+rVV10 single point with electric field gradients (32 atoms, 48 k-points, spin-polarised, 800 eV cutoff): 10 min on 32 vCPUs (Intel Xeon)."]}}